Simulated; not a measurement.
{"formula": "ZnInGaSe2S2", "space_group": "C2", "property": "spin–orbit splittings at the band edges", "method": {"name": "r²SCAN with spin–orbit coupling", "program": "dft", "known_error": "In our tests on 11 semiconductors with no atom heavier than tellurium, r²SCAN's split-off energies were typically 5% under the measured ones (in Carrier and Wei, arXiv:cond-mat/0403409), while its gaps are usually too narrow, and its spin splittings have had only one test against measurement (Sakano et al., arXiv:1205.3005)."}, "notes": ["The bands, and so the gap, were made self-consistent with spin–orbit coupling, with no atom moved.", "The remaining notes are on the crystal's structure and ground state.", "The gap in r²SCAN is typically 20 to 30% too narrow, by our tests."], "values": {"r²SCAN_gap_without_the_coupling_eV": 2.01, "r²SCAN_gap_with_the_coupling_eV": 1.95, "valence_top_at": "Γ", "conduction_bottom_at": "Γ", "valence_split_off_energy_eV": 0.24, "valence_spin_splitting_meV": 0, "valence_spin_splitting_coefficient_α_eV_Å": 0.18, "conduction_spin_splitting_meV": 0, "conduction_spin_splitting_coefficient_α_eV_Å": 0.15}, "structure": {"cell": {"a": 7.875, "b": 10.731, "c": 5.643, "beta": 134.23}, "sites": [["Zn", "2a", 0, 0, 0], ["In", "2a", 0, 0.5042, 0], ["Ga", "2b", 0, 0.7602, 0.5], ["Se", "4c", 0.2279, 0.1433, 0.4767], ["S", "4c", 0.2326, 0.8715, 0.9844]], "relaxed_in": "r²SCAN", "starting_structure": "a calculated one from the Open Quantum Materials Database"}, "ground_state": {"method": "r²SCAN", "program": "dft", "energy_above_hull_meV_per_atom": 18, "magnetic_order": "none"}, "notes_on_the_results": {"notes": ["Without the coupling, the valence edge at Γ has three levels within 149 meV. With it, the second pair of levels there lies 106 meV lower than the first, and the third 314 meV lower. That fits one threefold level which the crystal field has split, with a split-off energy of 240 meV, though the levels' orbitals weren't examined.", "Without the coupling, the conduction edge isn't a threefold level that lies clear of the other bands, so it gets no split-off energy.", "Spins at the valence edge: the band's two branches lie within 1 meV of each other. Near Γ they part by 2αk, with a linear coefficient α of 0.18 eV Å along [3 0 −2], 0.10 roughly along [2 0 3], and next to nothing at right angles to both. The spins circle round the point at right angles to k, in Rashba's pattern. Their component along any one axis makes up at most 81% of their squared length, with each direction of k weighted by its splitting squared. But the spin–orbit field that splits the branches keeps less to one axis than the spins do, since they follow it more fully along some axes than along others. The field's share, which is the largest α² over the sum of α² along α's three principal axes, is 76%, and counts as the overall share. Rashba's pattern makes up 89% of the spins' squared length, with the same weights.", "Spins at the conduction edge: the band's two branches lie within 1 meV of each other. Near Γ they part by 2αk, with a linear coefficient α of 0.15 eV Å along [1 0 2], 0.11 along [1 0 0], and next to nothing at right angles to both. The spins circle round the point at right angles to k, in Rashba's pattern. Their component along any one axis makes up at most 66% of their squared length, with each direction of k weighted by its splitting squared. Rashba's pattern makes up 97% of the spins' squared length, with the same weights."]}, "run_times": {"this_property": ["r²SCAN+SOC single point with band energies (7 atoms, 60 k-points, with a search for the band edges over many further k-points): 28 s on 16 vCPUs (AMD EPYC)."]}}